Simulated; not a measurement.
{"formula": "Ag3Al4", "space_group": "I4mm", "property": "electric field gradients and quadrupole couplings", "method": {"name": "r²SCAN", "program": "dft", "known_error": "In our tests on 74 crystals, 83 quadrupole couplings of various elements lay typically 10% from the measured ones, and within 25% four times in five, though small ones can be far off."}, "notes": ["The gradients are for atoms at rest. Vzz is the tensor's principal value of largest size. A coupling is the size of eQVzz/h, for the isotope's tabulated quadrupole moment Q (Stone, IAEA, INDC(NDS)-0833, 2021). A site's number counts its element's sites in the structure's order."], "caution": "Some of these results are doubtful; see the notes after them.", "values": {"sites": {"Ag1": {"Vzz_1e21_V_per_m2": 1.01, "asymmetry": 0.0}, "Ag2": {"Vzz_1e21_V_per_m2": null}, "Ag3": {"Vzz_1e21_V_per_m2": null}, "Al1": {"Vzz_1e21_V_per_m2": 0.03}, "Al2": {"Vzz_1e21_V_per_m2": -0.16, "asymmetry": 0.0, "Vzz_axis": "along c", "isotope": "27Al", "quadrupole_coupling_size_MHz": 0.564, "highest_NQR_line_MHz": 0.169}, "Al3": {"Vzz_1e21_V_per_m2": 0.08, "asymmetry": 0.0, "Vzz_axis": "along c", "isotope": "27Al", "quadrupole_coupling_size_MHz": 0.28, "highest_NQR_line_MHz": 0.084}, "Al4": {"Vzz_1e21_V_per_m2": -0.43, "asymmetry": 0.0, "Vzz_axis": "along c", "isotope": "27Al", "quadrupole_coupling_size_MHz": 1.51, "highest_NQR_line_MHz": 0.453}}}, "structure": {"cell": {"a": 2.863, "c": 27.962}, "sites": [["Ag", "2a", 0, 0, 0], ["Ag", "2a", 0, 0, 0.1387], ["Ag", "2a", 0, 0, 0.4219], ["Al", "2a", 0, 0, 0.2819], ["Al", "2a", 0, 0, 0.5685], ["Al", "2a", 0, 0, 0.7102], ["Al", "2a", 0, 0, 0.853]], "relaxed_in": "r²SCAN", "starting_structure": "a calculated one from the Alexandria database"}, "ground_state": {"method": "r²SCAN", "program": "dft", "energy_above_hull_meV_per_atom": 28, "magnetic_order": "none"}, "notes_on_the_results": {"notes": ["In 10²¹ V/m², Vzz comes out as −0.1 (asymmetry 0.00) at Ag2 and +0.25 (asymmetry 0.00) at Ag3. That isn't given as a value, since it changes much with the k-points.", "At Al1, a coarser mesh of k-points changes the gradient by 64%.", "At Al2, a coarser mesh of k-points changes the gradient by 8%.", "At Al3, a coarser mesh of k-points changes the gradient by 14%.", "By Löwdin's projections, Al2's p orbital along the axis of Vzz holds 0.97 electrons, and the two across it 0.81 each on average; Al3's p orbital along the axis of Vzz holds 0.81 electrons, and the two across it 0.74 each on average; Al4's p orbital along the axis of Vzz holds 0.88 electrons, and the two across it 0.74 each on average. These counts move charge from anions to cations, so they compare only between sites with like neighbours, and to about 0.03 electron. In our tests an imbalance of under 0.2 electron followed the gradient poorly.", "At Ag1, a coarser mesh of k-points may change the gradient by up to a quarter, or by 0.04 × 10²¹ V/m² where it is small.", "At Al1 the asymmetry comes out as 0.00, with Vzz along c, and 27Al's coupling and highest NQR line as 0.091 and 0.027 MHz. Only Vzz is given as a value, and it shows only that the gradient is near zero, since in a metal so small a one may be mostly the k-mesh's noise.", "The remaining notes are on the crystal's structure and ground state.", "Another structure of this formula, one from Alexandria in space group R-3m, lies 13 meV per atom below the crystal."]}, "run_times": {"this_property": ["r²SCAN single point with electric field gradients (7 atoms, 3,200 k-points): 18 s on 16 vCPUs (Intel Xeon).", "r²SCAN single point with electric field gradients (7 atoms, 2,048 k-points): 58 s on 4 vCPUs (Intel Xeon).", "r²SCAN single point (7 atoms, 784 k-points): 39 s on 4 vCPUs (Intel Xeon).", "Together these used 11 vCPU-minutes."]}}